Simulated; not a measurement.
{"formula": "CaPd6Sn", "space_group": "P-6m2", "property": "plasma frequency and Fermi velocity", "method": {"name": "r²SCAN", "program": "The DFT code and BoltzTraP2 26.3.1", "known_error": "In our tests on 28 metals, its plasma frequencies missed the measured ones by 13% in the median and were mostly too high, most of all in the magnets Fe and FeSn, at 1.7 and 2.6 times the measured."}, "notes": ["BoltzTraP2 interpolated the bands from 840 irreducible k-points. The sums over the Fermi surface are at 300 K, without spin–orbit coupling. The plasma frequency is Drude's, unscreened. All electrons are taken to have one mean free path λ, which isn't calculated. Correlations that make electrons heavier are left out."], "values": {"plasma_frequency_eV": 2.94, "rms_fermi_velocity_1e5_m_per_s": 4.62, "resistivity_times_mean_free_path_1e-16_ohm_m2": 28.9, "lowest_plasma_frequency_eV": 2.68, "highest_plasma_frequency_eV": 3.38, "resistivity_times_mean_free_path_along_best_axis_1e-16_ohm_m2": 21.9, "resistivity_times_mean_free_path_along_worst_axis_1e-16_ohm_m2": 34.4}, "structure": {"cell": {"a": 5.756, "c": 4.6}, "sites": [["Ca", "1a", 0, 0, 0], ["Pd", "3j", 0.4999, 0.5001, 0], ["Pd", "3k", 0.8282, 0.1718, 0.5], ["Sn", "1d", "1/3", "2/3", 0.5]], "relaxed_in": "r²SCAN", "starting_structure": "a calculated one from the Alexandria database"}, "ground_state": {"method": "r²SCAN", "program": "dft", "energy_above_hull_meV_per_atom": 36, "magnetic_order": "none"}, "notes_on_the_results": {"notes": ["The plasma frequency is 2.68 eV in the ab plane and 3.38 along c, with a root mean square of 2.94. On their own k-mesh, these sums have 0.25 states per eV and atom at the Fermi level.", "The resistivity times λ is 34.4 × 10⁻¹⁶ Ω m² in the ab plane and 21.9 along c, with a harmonic mean of 28.9."]}, "run_times": {"this_property": ["r²SCAN single point with band energies, 2 runs (8 atoms, 441 k-points): 19 s (bands at 60 k-points) and 37 s (bands at 152 k-points) on 4 vCPUs (AMD EPYC).", "r²SCAN single point with band energies, 5 runs (8 atoms, 441 k-points): from 20 s (bands at 320 k-points) to 27 s (bands at 840 k-points) on 16 vCPUs (AMD EPYC), summing to 1.9 min.", "BoltzTraP2, band interpolation and Boltzmann transport, 4 runs (8 atoms, 8 bands): from 6 s (60 irreducible k-points) to 13 s (840 irreducible k-points) on 4 vCPUs (AMD EPYC), summing to 31 s.", "Together these used 35 vCPU-minutes."]}}